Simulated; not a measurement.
{"formula": "Sc4ZrRu5", "space_group": "P4/mmm", "property": "Mössbauer parameters", "of": {"nucleus": "99Ru"}, "method": {"name": "r²SCAN", "program": "dft", "known_error": "In our tests its isomer shifts missed 11 measured ones by 0.06 mm/s on average, of a range of 1.9."}, "notes": ["The parameters are for atoms at rest. Velocities are for the γ ray of 89.4 keV. The coupling is eQVzz, for the excited level's tabulated quadrupole moment Q of +231 mb (Stone, IAEA, INDC(NDS)-0833, 2021). A site's number counts its element's sites in the structure's order.", "The isomer shift is against Ru metal, from the density at the nucleus by a straight line that is fitted to the measured shifts of 11 sites. Four of those are complex ions, which we calculated in salts of our own choice. We haven't compared this nucleus's calculated couplings with measured ones."], "values": {"sites": {"Ru1": {"isomer_shift_mm_per_s": -0.13, "quadrupole_coupling_mm_per_s": -0.07, "Vzz_1e21_V_per_m2": -0.95, "asymmetry": 0, "Vzz_axis": "along c"}, "Ru2": {"isomer_shift_mm_per_s": -0.08, "quadrupole_coupling_mm_per_s": 0.08, "Vzz_1e21_V_per_m2": 1.04, "asymmetry": 0, "Vzz_axis": "along c"}, "Ru3": {"isomer_shift_mm_per_s": -0.13, "quadrupole_coupling_mm_per_s": -0.05, "Vzz_1e21_V_per_m2": -0.62, "asymmetry": 0, "Vzz_axis": "along c"}}, "mean_isomer_shift_mm_per_s": -0.11}, "structure": {"cell": {"a": 3.21, "c": 16.009}, "sites": [["Sc", "2g", 0, 0, 0.203], ["Sc", "2g", 0, 0, 0.4008], ["Zr", "1a", 0, 0, 0], ["Ru", "1d", 0.5, 0.5, 0.5], ["Ru", "2h", 0.5, 0.5, 0.099], ["Ru", "2h", 0.5, 0.5, 0.3003]], "relaxed_in": "r²SCAN", "starting_structure": "a calculated one from the Alexandria database"}, "ground_state": {"method": "r²SCAN", "program": "dft", "energy_above_hull_meV_per_atom": 8, "magnetic_order": "none"}, "notes_on_the_results": {"notes": ["At Ru2, a coarser mesh of k-points changes the quadrupole coupling by 0.01 mm/s.", "At Ru3, a coarser mesh of k-points changes the quadrupole coupling by 0.01 mm/s.", "By Löwdin's projections, Ru1's d orbitals hold 7.63 electrons, and dxy + dx²−y² − (dxz + dyz)/2 − dz² is −0.01, with z along the axis of Vzz; Ru2's d orbitals hold 7.52 electrons, and dxy + dx²−y² − (dxz + dyz)/2 − dz² is 0.00, with z along the axis of Vzz; Ru3's d orbitals hold 7.63 electrons, and dxy + dx²−y² − (dxz + dyz)/2 − dz² is 0.00, with z along the axis of Vzz. These counts move charge from anions to cations, so they compare only between sites with like neighbours, and to about 0.03 electron. A positive imbalance makes Vzz more positive, but uneven p orbitals, which aren't counted, often outweigh it."]}, "run_times": {"this_property": ["r²SCAN single point with electric field gradients (10 atoms, 2,400 k-points): 16 s on 16 vCPUs (AMD EPYC).", "r²SCAN single point with electric field gradients (10 atoms, 1,176 k-points): 29 s on 4 vCPUs (AMD EPYC).", "r²SCAN single point (10 atoms, 512 k-points): 18 s on 4 vCPUs (AMD EPYC).", "Together these used 7.4 vCPU-minutes."]}}